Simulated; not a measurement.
{"material": "amorphous Zr₃₆Al₃₄Hf₃₀ oxide", "family": "amorphous high-κ oxides", "design": {"base": "Zr", "second": "Al", "second_percent": 34, "third": "Hf", "third_percent": 30, "fourth": null, "fourth_percent": 0, "nitrogen": 0}, "nominal_atomic_percent": {"Al": 12.01, "Hf": 10.6, "O": 64.66, "Zr": 12.72}, "method": "One cell of this glass, which learned potentials quenched from the melt and DFT then relaxed. One cell's values scatter about the glass's. Springs kept the hot anions from pairing. So fast a quench leaves more disorder than a real glass has, and the composition may really crystallise or unmix. VASP then calculated the cells in r²SCAN+rVV10 at one k-point, without spin. A cell counts as relaxed if no force is over 0.15 eV/Å. A learned potential proposes how the ions follow a strain or a field, and directions in which it slides are pinned. That can leave one cell's modulus a fifth too high. The moduli are Voigt's averages, an upper bound. Neighbours are counted within 1.32 times the cation's usual distance to its three nearest anions, and their means are over the cations. The mean bond length averages each kind of bond's median. The formation energy is from the elements' crystals and molecules, whose runs had their own cutoff and k-meshes, with no correction. The electrons' responses are plain r²SCAN's. The spectrum is of independent electrons on a finer mesh, with the empty bands raised by HSE06's shift. Tauc's line is fitted where α is 30,000 to 200,000 per cm, and no gap is given where it ends well below the cells' lowest transitions. The index is at 633 nm, from ε∞ in a finite field, with that spectrum's dispersion.", "check_against_measurements": {"summary": "Against measurements on dense films and bulk glasses of oxides and oxynitrides, this method's mean error, and its root-mean-square error in a change, were: density 1% low and 5% (45 cases); Young's modulus 18% low and 21% (29 cases); index 1% high and 3% (34 cases); dielectric constant κ 3% low and 37% (76 cases); Tauc gap 13% low and 23% (31 cases, and 1 with no value). Over amorphous materials of all sorts, they were 1% high and 2% for 50 bond lengths, and 1% high and 13% for 53 coordination numbers. No formation energy or thermal conductivity was compared.", "properties": {"density": {"bar": "met", "least_change_taken_as_resolved": "12%"}, "Young's modulus": {"bar": "missed, with an error in a change of 21% (23% among films), against a bar of 11% and 64% for predicting no change", "least_change_taken_as_resolved": "26%"}, "refractive index": {"bar": "missed, with an error in a change of 4.1% among films, against a bar of 3.5% and 19% for predicting no change", "least_change_taken_as_resolved": "7%"}, "dielectric constant κ": {"bar": "missed, with an error in a change of 37% (45% among films), against a bar of 15% and 90% for predicting no change", "least_change_taken_as_resolved": "57%"}, "Tauc gap": {"bar": "missed, with an error in a change of 23%, against a bar of 9% and 39% for predicting no change", "least_change_taken_as_resolved": "26%"}, "mean bond length": {"bar": "missed, with an error in a change of 2.7% among films, against a bar of 2% and 22% for predicting no change", "least_change_taken_as_resolved": "4%"}, "mean coordination number": {"bar": "missed, with an error in a change of 13% (15% among films), against a bar of 10% and 69% for predicting no change", "least_change_taken_as_resolved": "17%"}}}, "known_limit": "In the comparison with measurements, five of nine films with much La or Zr had a calculated κ of 1.6 to 1.8 times the measured one, though two of LaLuO₃ had a third too little. So a rise in κ that comes from adding either may not be real.", "atoms_in_the_cell": {"Al": 12, "Hf": 11, "O": 66, "Zr": 13}, "density_g_per_cm3": 6.259, "youngs_modulus_gpa": 138.558, "mean_coordination": 5.944, "mean_bond_length_angstrom": 2.041, "formation_energy_ev_per_atom": -3.55, "static_dielectric_constant": 20.041, "refractive_index": 2.022, "tauc_gap_ev": 5.311, "bulk_modulus_gpa": 139.623, "shear_modulus_gpa": 51.91, "electronic_dielectric_constant": 3.974, "hse06_gap_between_levels_at_gamma_ev": 5.184, "failures": [], "structure_from_the_learned_potential": {"cubic_cell_side_angstrom": 10.655, "positions_angstrom": {"Al": [[1.323, 8.765, 0.934], [7.017, 8.355, 5.223], [3.488, 6.643, 0.527], [9.086, 1.33, 8.343], [3.25, 10.012, 5.767], [5.795, 4.845, 9.486], [7.804, 7.169, 7.688], [3.844, 4.309, 7.072], [10.142, 8.001, 6.838], [3.543, 8.376, 3.133], [1.089, 3.0, 7.94], [6.336, 5.403, 6.299]], "Hf": [[4.173, 2.121, 9.516], [0.481, 6.213, 9.276], [0.188, 0.528, 5.871], [4.09, 9.738, 0.325], [7.971, 5.358, 3.407], [6.057, 0.456, 4.176], [9.258, 7.305, 1.106], [1.379, 3.506, 4.771], [2.279, 3.964, 0.941], [9.97, 2.891, 2.444], [9.049, 3.793, 9.836]], "O": [[3.407, 5.392, 1.891], [4.943, 1.198, 7.905], [10.555, 9.021, 2.09], [4.121, 0.544, 4.859], [6.285, 9.86, 5.946], [10.495, 1.012, 1.721], [2.142, 5.617, 10.372], [6.832, 8.305, 8.561], [7.556, 9.608, 3.746], [8.472, 8.02, 6.199], [4.76, 3.82, 8.479], [8.297, 9.155, 1.182], [7.704, 4.812, 5.436], [5.131, 1.55, 2.655], [0.736, 9.994, 10.287], [1.514, 1.401, 4.392], [6.984, 1.972, 5.022], [5.104, 9.228, 3.531], [0.506, 7.201, 5.624], [9.393, 5.702, 10.448], [5.836, 1.384, 10.56], [1.444, 7.573, 8.005], [3.945, 6.965, 4.295], [2.416, 3.387, 6.803], [2.756, 8.281, 10.454], [6.97, 7.077, 3.966], [7.715, 1.214, 2.013], [3.62, 6.045, 7.402], [9.55, 1.498, 4.107], [2.249, 5.297, 4.973], [2.386, 1.934, 1.304], [0.298, 7.575, 0.075], [6.026, 4.461, 2.972], [10.35, 9.659, 4.547], [9.7, 6.618, 2.957], [7.422, 6.575, 1.562], [9.04, 1.725, 10.203], [0.296, 1.44, 8.511], [3.264, 3.206, 3.809], [6.099, 7.172, 6.372], [4.486, 7.803, 1.566], [2.391, 8.906, 4.604], [9.695, 4.012, 4.221], [1.066, 3.87, 2.709], [7.024, 3.964, 10.363], [9.506, 6.959, 8.138], [8.517, 3.024, 7.952], [1.98, 7.658, 2.343], [0.098, 4.35, 8.577], [4.961, 4.517, 5.729], [6.742, 5.634, 8.088], [9.009, 0.903, 6.603], [2.889, 10.013, 1.995], [4.462, 3.497, 0.474], [7.838, 0.113, 8.819], [2.952, 0.411, 9.825], [0.153, 2.695, 6.253], [4.71, 9.344, 9.052], [4.851, 6.304, 9.956], [3.692, 8.671, 6.866], [10.638, 9.6, 7.359], [2.076, 0.127, 6.821], [8.296, 3.857, 1.946], [2.197, 2.891, 9.533], [0.118, 3.361, 0.463], [5.982, 9.732, 0.854]], "Zr": [[1.716, 9.572, 8.496], [8.635, 2.839, 5.719], [6.145, 10.35, 7.858], [6.462, 8.271, 2.247], [0.884, 1.364, 10.581], [2.587, 7.058, 5.958], [6.257, 2.969, 1.509], [7.544, 0.258, 0.223], [4.957, 7.493, 8.224], [0.524, 7.932, 3.718], [4.174, 5.018, 3.751], [9.296, 10.485, 2.932], [3.102, 1.255, 3.118]]}}, "structure_relaxed_by_dft": {"cubic_cell_side_angstrom": 10.631, "positions_angstrom": {"Al": [[1.285, 8.719, 0.892], [6.898, 8.367, 5.196], [3.449, 6.679, 0.556], [9.057, 1.286, 8.314], [3.305, 10.013, 5.791], [5.635, 4.692, 9.621], [7.766, 7.144, 7.628], [3.83, 4.286, 7.013], [10.046, 8.036, 6.764], [3.566, 8.406, 3.172], [1.077, 2.983, 7.894], [6.318, 5.353, 6.342]], "Hf": [[4.106, 2.074, 9.395], [0.463, 6.194, 9.198], [0.219, 0.522, 5.865], [4.153, 9.849, 0.378], [8.01, 5.367, 3.449], [6.051, 0.454, 4.119], [9.217, 7.254, 1.055], [1.339, 3.534, 4.766], [2.238, 3.974, 0.894], [9.951, 2.88, 2.431], [9.027, 3.758, 9.779]], "O": [[3.404, 5.361, 1.862], [4.763, 1.118, 7.762], [10.49, 8.963, 2.057], [4.12, 0.54, 4.791], [6.285, 9.906, 5.946], [10.553, 1.013, 1.736], [2.115, 5.64, 10.339], [6.838, 8.29, 8.533], [7.573, 9.625, 3.697], [8.398, 8.06, 6.152], [4.76, 3.753, 8.384], [8.231, 9.088, 1.032], [7.708, 4.803, 5.467], [5.141, 1.641, 2.643], [0.703, 9.958, 10.271], [1.499, 1.418, 4.382], [6.977, 1.975, 4.956], [5.187, 9.058, 3.743], [0.482, 7.224, 5.617], [9.342, 5.674, 10.369], [5.601, 1.091, 10.395], [1.507, 7.537, 8.002], [3.91, 6.938, 4.292], [2.396, 3.375, 6.758], [2.762, 8.336, 10.488], [7.019, 7.066, 3.97], [7.76, 1.298, 1.925], [3.631, 6.015, 7.371], [9.533, 1.51, 4.085], [2.193, 5.33, 4.985], [2.476, 1.956, 1.226], [0.289, 7.529, 0.042], [6.032, 4.489, 2.982], [10.363, 9.651, 4.514], [9.71, 6.579, 2.922], [7.408, 6.522, 1.571], [9.058, 1.675, 10.168], [0.296, 1.418, 8.463], [3.236, 3.24, 3.845], [6.09, 7.13, 6.368], [4.51, 7.815, 1.589], [2.416, 8.887, 4.648], [9.726, 4.016, 4.219], [1.084, 3.847, 2.674], [7.033, 3.857, 10.338], [9.481, 6.946, 8.057], [8.484, 2.987, 7.914], [2.005, 7.69, 2.32], [0.089, 4.328, 8.525], [4.958, 4.5, 5.689], [6.65, 5.622, 8.135], [9.0, 0.877, 6.571], [3.029, 10.029, 2.121], [4.596, 3.565, 0.305], [7.759, 0.15, 8.794], [2.886, 0.389, 9.762], [0.141, 2.686, 6.242], [4.78, 9.251, 9.188], [4.799, 6.256, 9.987], [3.734, 8.697, 6.942], [0.001, 9.572, 7.348], [2.087, 0.134, 6.804], [8.295, 3.892, 1.974], [2.165, 2.899, 9.479], [0.112, 3.358, 0.451], [5.936, 9.917, 1.282]], "Zr": [[1.747, 9.538, 8.486], [8.616, 2.814, 5.711], [6.061, 10.304, 7.868], [6.451, 8.205, 2.266], [0.87, 1.345, 10.529], [2.568, 7.071, 5.978], [6.306, 3.035, 1.581], [7.459, 0.221, 0.216], [4.979, 7.406, 8.274], [0.537, 7.908, 3.697], [4.158, 5.026, 3.749], [9.303, 10.481, 2.916], [3.086, 1.316, 3.115]]}}, "run_times": ["melt and quench on the learned potential PET-MAD-S 1.6 (with VASP's single points, to correct its pressure), 6 runs (99 to 102 atoms): 4,374 to 6,365 s each on 4 vCPUs (Intel Xeon).", "r²SCAN+rVV10 relaxation in VASP, 6 runs (99 to 102 atoms): 339 to 1,924 s each on 16 vCPUs (AMD EPYC, Intel Xeon).", "r²SCAN response to a field in VASP, 4 runs (99 to 102 atoms): 1,409 to 1,954 s each on 16 vCPUs (AMD EPYC).", "r²SCAN+rVV10 force constants in VASP, 4 runs (99 to 102 atoms): 483 to 690 s each on 16 vCPUs (AMD EPYC, Intel Xeon).", "r²SCAN+rVV10 elastic constants in VASP, 6 runs (99 to 102 atoms): 685 to 1,039 s each on 16 vCPUs (AMD EPYC, Intel Xeon).", "HSE06 levels in VASP, 4 runs (99 to 102 atoms): 132 to 243 s each on 16 vCPUs (AMD EPYC, Intel Xeon).", "r²SCAN optical spectrum in VASP, 4 runs (99 to 102 atoms): 640 to 1,505 s each on 16 vCPUs (AMD EPYC, Intel Xeon)."]}